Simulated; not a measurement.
{"formula": "MgNi6Si6", "space_group": "P6/mmm", "property": "orbital make-up of the electronic states", "method": {"name": "r²SCAN, with Löwdin's projections of the states", "program": "our DFT code", "known_error": "In our tests on 61 crystals, our DFT code and VASP agreed within 0.05 eV on a centre and 1 point on a share nine times in ten, but another choice of orbitals often changes a share by 10 to 60% of itself, and typically moves a centre by 0.1 eV, or by 0.3 for an early metal's d and 0.7 for a metal's p."}, "notes": ["Our DFT code projects the states on free atoms' orbitals, made orthogonal by Löwdin's method, and our own script averages over energy, so counts and shares are approximate.", "A shell's centre is the mean energy of the middle 80% of its filled states, over all its element's atoms, and its marks are the means around their 10% and 90% points. Its count includes its share of the bonds, so a formally empty shell has one too.", "Energies are from the Fermi level, and states are counted down to −12 eV, or −17 for Si 3p. A shell may have gaps between its marks, so its centre is a mean and needn't be a level. Weight in a distant band can pull a mark far out, and the centre too.", "Densities of states are of both spins, and are converged to about 5%, except beside narrow peaks and in dips. Those at the Fermi level are averaged over about 0.1 eV, so beside a steep edge they take in its tail.", "The rest of the states lies in shells that aren't named, such as most elements' outer s, or in no orbital, as between the atoms. Most metals' empty p shells aren't projected on, so their neighbours' counts and shares take in part of that weight."], "values": {"filled_shells": {"Ni 3d": {"electrons_per_atom": 8.9, "centre_eV": -2.92, "lower_mark_eV": -5.0, "upper_mark_eV": -1.3}, "Si 3p": {"electrons_per_atom": 3.0, "centre_eV": -5.0, "lower_mark_eV": -9.5, "upper_mark_eV": -1.5}}, "states_at_the_fermi_level_per_eV_per_atom": 0.36, "mean_states_per_eV_per_atom_in_ranges_from_the_fermi_level": {"−1.5 to 0 eV": 0.43, "−0.3 to 0 eV": 0.28, "0 to 0.3 eV": 0.45, "0 to 1.5 eV": 0.33}, "shares_at_the_fermi_level_percent": {"Ni 3d": 55, "Si 3p": 31, "the rest": 15}, "states_at_the_fermi_level_per_eV_per_atom_of_its_element": {"Ni 3d": 0.42, "Si 3p": 0.24}}, "structure": {"cell": {"a": 4.856, "c": 7.593}, "sites": [["Mg", "1a", 0, 0, 0], ["Ni", "6i", 0.5, 0, 0.2505], ["Si", "2c", "1/3", "2/3", 0], ["Si", "2d", "1/3", "2/3", 0.5], ["Si", "2e", 0, 0, 0.3462]], "relaxed_in": "r²SCAN", "starting_structure": "a calculated one from the Materials Project"}, "ground_state": {"method": "r²SCAN", "program": "our DFT code", "energy_above_hull_meV_per_atom": 65, "magnetic_order": "none"}, "notes_on_the_results": {"notes": ["Within 1.5 eV of the Fermi level the density of states, per eV and atom and averaged over about 0.1 eV, is highest (0.93) at the lower end of that range. Within 1.5 eV of the Fermi level it is lowest (0.21) at +0.75 eV."]}, "run_times": {"this_property": ["Our DFT code, r²SCAN single point with density of states (13 atoms, 405 k-points, 2,304-point k-mesh for the density of states): 13 s on 16 vCPUs (AMD EPYC)."]}}